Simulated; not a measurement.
{"formula": "HfCuGa", "space_group": "P6_3mc", "property": "plasma frequency and Fermi velocity", "method": {"name": "r²SCAN", "program": "The DFT code and BoltzTraP2 26.3.1", "known_error": "In our tests on 28 metals, its plasma frequencies missed the measured ones by 13% in the median and were mostly too high, most of all in the magnets Fe and FeSn, at 1.7 and 2.6 times the measured."}, "notes": ["BoltzTraP2 interpolated the bands from 416 irreducible k-points. The sums over the Fermi surface are at 300 K, without spin–orbit coupling. The plasma frequency is Drude's, unscreened. All electrons are taken to have one mean free path λ, which isn't calculated. Correlations that make electrons heavier are left out."], "values": {"plasma_frequency_eV": 2.69, "rms_fermi_velocity_1e5_m_per_s": 4.84, "resistivity_times_mean_free_path_1e-16_ohm_m2": 35.1, "lowest_plasma_frequency_eV": 1.96, "highest_plasma_frequency_eV": 2.99, "resistivity_times_mean_free_path_along_best_axis_1e-16_ohm_m2": 29.3, "resistivity_times_mean_free_path_along_worst_axis_1e-16_ohm_m2": 58.2}, "structure": {"cell": {"a": 4.157, "c": 6.454}, "sites": [["Hf", "2a", 0, 0, 0], ["Cu", "2b", "1/3", "2/3", 0.1909], ["Ga", "2b", "1/3", "2/3", 0.7729]], "relaxed_in": "r²SCAN", "starting_structure": "a calculated one from the Alexandria database"}, "ground_state": {"method": "r²SCAN", "program": "dft", "energy_above_hull_meV_per_atom": 0, "magnetic_order": "none"}, "notes_on_the_results": {"notes": ["The plasma frequency is 2.99 eV in the ab plane and 1.96 along c, with a root mean square of 2.69. On their own k-mesh, these sums have 0.19 states per eV and atom at the Fermi level.", "The resistivity times λ is 29.3 × 10⁻¹⁶ Ω m² in the ab plane and 58.2 along c, with a harmonic mean of 35.1."]}, "run_times": {"this_property": ["r²SCAN single point with band energies, 4 runs (6 atoms, 600 k-points): from 15 s (bands at 64 k-points) to 41 s (bands at 320 k-points) on 4 vCPUs (AMD EPYC), summing to 1.9 min.", "r²SCAN single point with band energies (6 atoms, 600 k-points, bands at 416 k-points): 12 s on 16 vCPUs (AMD EPYC).", "BoltzTraP2, band interpolation and Boltzmann transport, 3 runs (6 atoms): from 5 s (3 bands, 64 irreducible k-points) to 7 s (5 bands, 180 irreducible k-points) on 4 vCPUs (AMD EPYC), summing to 18 s.", "Together these used 12 vCPU-minutes."]}}